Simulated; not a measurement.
{"formula": "CsRh2As2", "space_group": "I4/mmm", "property": "Bader charges", "method": {"name": "r²SCAN, with Bader's analysis of the density", "program": "our DFT code", "known_error": "In our tests on over 100 crystals, our DFT code's and VASP's mean charges of an element differed by 0.01 e in the median, and by about 0.3 e at most, in perchlorates, where our DFT code's match a calculation with all the electrons."}, "notes": ["A Bader charge is not an oxidation state: in a salt it's usually smaller, and in an alloy it also counts how the atoms share the space.", "Our own script averages the atoms' charges, and gives any maximum of the density on a bond between two like atoms of a non-metal or metalloid to those atoms.", "Electrons between the atoms, as in an electride, count as an atom's unless the density has a maximum there."], "structure": {"cell": {"a": 4.016, "c": 14.885}, "sites": [["Cs", "2a", 0, 0, 0], ["Rh", "4d", 0, 0.5, 0.25], ["As", "4e", 0, 0, 0.3413]], "relaxed_in": "r²SCAN", "starting_structure": "a calculated one from the Materials Project"}, "values": {"mean_charges_e": {"Cs": 0.74, "Rh": -0.19, "As": -0.18}, "mean_basin_volumes_Å3": {"Cs": 34.4, "Rh": 18.7, "As": 24.1}}, "ground_state": {"method": "r²SCAN", "program": "our DFT code", "energy_above_hull_meV_per_atom": 0, "magnetic_order": "none"}, "run_times": {"this_property": ["Our DFT code, r²SCAN single point with Bader charges (5 atoms, 800 k-points): 13 s on 4 vCPUs (AMD EPYC)."]}}